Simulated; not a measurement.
{"film": "amorphous InGaZnO₄ (cooled at 270 K/ps)", "defect": "an oxygen vacancy", "method": "Plane-wave PAW DFT in VASP 6.6.1, with the potentials In_d, Ga_d_GW, Zn, O and H, at 450 eV, in a periodic amorphous cell of about 72 metal atoms, made self-consistent at the one k-point (¼, ¼, ¼). Each run begins with a rough one in PBEsol, which in a charged cell gives a BRMIX warning, as it starts from neutral atoms. Every run is a single point at a structure that r²SCAN relaxed in our DFT code, in a cell that a learned potential had quenched. A defect's structure is a minimum from a search about one site. It needn't be the lowest there, nor its charge the stable one. The cell has one defect for about 100 O, and a uniform background cancels any charge. Its O are matched to the perfect film's by the least movement, which also names any vacant site, and a distance from the defect is from the nearest of that site and its H. The O K edge is the absorption of X-rays by one O's 1s electron, in the dipole approximation, as the mean of three polarisations. The cell is made self-consistent, without spin, with a whole 1s electron or half of one taken from that O and from the cell, in the meta-GGA r²SCAN or LAK. With that density held, the empty levels are found at four special k-points. A line's energy is its level, plus the cost in total energy of the whole hole in the same functional, plus one constant for each method, which puts crystalline ZnO's highest peak at 537.6 eV, the median of seven published spectra, which span 1.1 eV. Lines are Gaussians, 1 eV wide at half height, and there are no vibrations or excitations of a second electron. Everything is for 528 to 548 eV. The edge is where the cross-section first reaches 0.25 Mb, the mean energy is weighted by it, and a peak is a maximum that stands out by 3% of the highest. An initial-state shift is the depth of r²SCAN's 1s level with no hole, less the mean in the perfect cell. For that, the levels of the half of the atoms that lie furthest from the defect are aligned with the perfect cell's. The O is the hydroxyl's, or at a vacancy the one within 4 Å whose level the vacancy changes most, up or down. It's compared with the O at the same site of the perfect film. A film's spectrum would be the mean over all its O. The initial-state shifts aren't corrected for the charged defect's periodic images or background. In, Ga and Zn count as bonded to O within 2.65, 2.35 and 2.5 Å, and to H within 2.45, 2.2 and 2.25, and H to O within 1.3.", "film's_making": "The film is modelled by 8 cubic, periodic and stoichiometric cells of 168 atoms, with no surface and no hydrogen of their own. A learned potential cooled each from a melt, at 270 K/ps from 1,900 to 700 K, at no pressure. r²SCAN relaxed the cells to zero pressure, though a cube keeps a shear stress of about 1 GPa, and aged them: it put a vacancy (neutral, and +2) or a proton at each O, or a hydride beside each metal atom, relaxed, undid that and relaxed again, and kept any form that was over 0.04 eV lower with no O–O or metal–metal bond. A wider search can still find lower ones. A sputtered or ALD film isn't made so, and its structure may differ.", "known_errors": "At three sites in r²SCAN with a whole hole, a 3×3×3 mesh in place of the four k-points changed the cross-section by 1% on average, and moved the edge and peaks by at most 0.1 eV, though a faint peak can come or go. No larger cell was tried, and no second code has repeated a spectrum.", "lab_check": "Six measured peaks of crystalline β-Ga₂O₃, In₂O₃ and Mg(OH)₂ were compared with our nearest ones. On the scale that we had fixed beforehand, from the highest peaks of ZnO and MgO, r²SCAN's with a whole hole were 1.0 eV off on average, or 30% of the peaks' spacing, which misses our bar of 15%. That matched different peaks of MgO, so after seeing the spectra we set the scale here on ZnO alone. On it the miss is 0.5 eV (15%) with a whole hole in either functional, which is no fresh test. Half a hole does as well on the oxides, but gives no separate first peak in the hydroxide. The heights weren't checked, and we found no measured spectrum of a film like these or of a defect.", "series": "O K edges: oxygen vacancies in amorphous InGaZnO₄ (cooled at 270 K/ps)", "cell": {"name": "cell 2, site 153", "atoms_with_no_defect": "In24 Ga24 Zn24 O96", "side_Å": 13.05, "film's_density_g/cm³": 5.75}, "charge": "+2", "metals_about_the_vacant_site_in_the_perfect_film": "InGaZn", "atoms_within_4_Å_of_the_defect_or_described_below,_by_their_numbers_in_this_cell,_xyz_in_Å": "the vacant site: 0.00 0.00 0.00; Zn 55: 0.45 -1.67 -0.13; O 116: -0.51 -0.70 1.53; In 0: -1.65 0.55 -1.21; O 108: 0.14 0.97 -2.25; O 111: 2.29 -1.14 -0.18; O 138: -1.85 -1.46 -1.68; Ga 37: 0.72 -0.21 2.83; O 140: -3.01 0.64 0.57; O 124: -1.50 2.74 -0.49; Zn 52: 3.10 0.64 0.46; O 161: -0.60 -3.16 0.37; O 72: 2.38 0.11 2.23; O 86: 1.17 -2.14 -2.35; Zn 65: -1.58 -2.44 1.99; Zn 67: 0.95 -0.37 -3.43; In 5: -2.07 0.69 2.84; O 123: -0.11 1.35 3.37; Ga 31: 0.50 2.80 -2.44; Zn 53: -2.35 -3.04 -0.61; Ga 47: 2.99 -1.64 -1.91; O 91: 3.37 1.86 -0.99", "about_this_form": ["A wider search in r²SCAN has since found a lower form at this site and charge.", "The film doesn't go back once this defect is undone, so its changes include a lasting rearrangement."], "O": "atom 140", "is": "the most changed O within 4 Å", "neighbours_(and_how_many_O_each_metal_has)": "Ga at 1.84 Å (4 O), Ga at 1.92 Å (4 O), In at 2.24 Å (5 O), In at 2.46 Å (6 O)", "from_the_defect_Å": 3.13, "in_the_perfect_film": "Ga at 1.80 Å (4 O), Ga at 1.85 Å (4 O), In at 2.24 Å (6 O)", "moved_from_there_Å": 0.37, "initial-state_shift_in_r²SCAN_eV": 1.08, "of_which_the_change_from_the_perfect_film_eV": 1.09, "absorption_in_the_perfect_film": {"cross-section_in_Mb_at_every_0.5_eV_from_528_eV": {"r²SCAN, whole hole": "0.00 0.00 0.00 0.00 0.00 0.00 0.01 0.05 0.14 0.26 0.45 0.70 0.92 1.17 1.18 0.99 0.97 0.87 0.73 0.74 0.68 0.62 0.61 0.58 0.56 0.58 0.63 0.56 0.40 0.34 0.31 0.31 0.31 0.32 0.34 0.33 0.31 0.31 0.30 0.32 0.37", "r²SCAN, half a hole": "0.00 0.00 0.00 0.00 0.00 0.01 0.03 0.08 0.13 0.23 0.38 0.51 0.67 0.97 1.21 1.16 1.09 1.02 0.96 0.92 0.85 0.85 0.83 0.74 0.69 0.77 0.83 0.68 0.53 0.46 0.42 0.39 0.40 0.41 0.41 0.39 0.36 0.34 0.33 0.35 0.42", "LAK, whole hole": "0.00 0.00 0.00 0.00 0.00 0.00 0.02 0.07 0.15 0.28 0.46 0.70 0.93 1.18 1.17 0.99 0.94 0.81 0.69 0.70 0.65 0.59 0.58 0.55 0.53 0.55 0.60 0.54 0.40 0.34 0.32 0.31 0.31 0.32 0.33 0.32 0.30 0.30 0.30 0.31 0.36"}, "peaks_in_eV_(and_Mb)": {"r²SCAN, whole hole": "534.7 (1.23), 541.0 (0.63)", "r²SCAN, half a hole": "535.1 (1.22), 540.9 (0.84)", "LAK, whole hole": "534.7 (1.23), 541.0 (0.60)"}, "edge_eV": {"r²SCAN, whole hole": 532.47, "r²SCAN, half a hole": 532.58, "LAK, whole hole": 532.4}, "mean_energy_eV": {"r²SCAN, whole hole": 538.55, "r²SCAN, half a hole": 538.94, "LAK, whole hole": 538.5}}, "absorption_with_the_defect": {"cross-section_in_Mb_at_every_0.5_eV_from_528_eV": {"r²SCAN, whole hole": "0.00 0.00 0.00 0.00 0.00 0.00 0.00 0.02 0.10 0.34 0.67 0.93 1.05 1.12 1.08 0.86 0.77 0.77 0.81 0.80 0.79 0.66 0.52 0.50 0.51 0.53 0.51 0.44 0.41 0.41 0.42 0.41 0.38 0.38 0.41 0.40 0.38 0.39 0.38 0.35 0.34", "r²SCAN, half a hole": "0.00 0.00 0.00 0.00 0.00 0.00 0.01 0.06 0.18 0.36 0.60 0.80 0.90 1.06 1.11 1.04 0.95 0.91 0.91 0.97 1.01 0.87 0.74 0.69 0.68 0.66 0.58 0.52 0.51 0.53 0.53 0.50 0.48 0.50 0.49 0.46 0.47 0.46 0.43 0.39 0.37", "LAK, whole hole": "0.00 0.00 0.00 0.00 0.00 0.00 0.00 0.02 0.12 0.38 0.72 0.98 1.06 1.10 1.02 0.80 0.72 0.72 0.77 0.76 0.74 0.62 0.49 0.48 0.50 0.52 0.50 0.43 0.39 0.40 0.41 0.41 0.38 0.37 0.41 0.40 0.38 0.37 0.36 0.34 0.32"}, "peaks_in_eV_(and_Mb)": {"r²SCAN, whole hole": "534.7 (1.14), 537.1 (0.81), 540.6 (0.53), 545.1 (0.42)", "r²SCAN, half a hole": "534.8 (1.12), 537.9 (1.02)", "LAK, whole hole": "534.5 (1.11), 537.1 (0.77), 540.6 (0.52), 545.2 (0.41)"}, "edge_eV": {"r²SCAN, whole hole": 532.34, "r²SCAN, half a hole": 532.2, "LAK, whole hole": 532.29}, "mean_energy_eV": {"r²SCAN, whole hole": 538.69, "r²SCAN, half a hole": 538.96, "LAK, whole hole": 538.64}}, "change_from_the_perfect_film_eV": {"edge": {"r²SCAN, whole hole": -0.13, "r²SCAN, half a hole": -0.38, "LAK, whole hole": -0.11}, "mean energy": {"r²SCAN, whole hole": 0.14, "r²SCAN, half a hole": 0.02, "LAK, whole hole": 0.14}}, "run_times": ["r²SCAN ground state, with core levels and field gradients, in VASP, 2 runs (167 to 168 atoms): 727 to 799 s each on 16 vCPUs (AMD EPYC).", "r²SCAN single point with a core hole, and its absorption at that density, in VASP, 2 runs (167 to 168 atoms): 1,398 to 2,685 s each on 16 vCPUs (AMD EPYC).", "r²SCAN single point with half a core hole, and its absorption at that density, in VASP, 2 runs (167 to 168 atoms): 2,417 to 2,637 s each on 16 vCPUs (AMD EPYC).", "LAK single point with a core hole, and its absorption at that density, in VASP, 2 runs (167 to 168 atoms): 3,025 to 5,183 s each on 16 vCPUs (AMD EPYC).", "LAK ground state, with core levels and field gradients, in VASP, 2 runs (167 to 168 atoms): 766 to 852 s each on 16 vCPUs (Intel Xeon)."]}